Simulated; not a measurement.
{"formula": "RbMgAsCl6", "space_group": "P312", "property": "orbital make-up of the electronic states", "method": {"name": "r²SCAN+rVV10, with Löwdin's projections of the states", "program": "our DFT code", "known_error": "In our tests on 61 crystals, our DFT code and VASP agreed within 0.05 eV on a centre and 1 point on a share nine times in ten, but another choice of orbitals often changes a share by 10 to 60% of itself, and typically moves a centre by 0.1 eV, or by 0.3 for an early metal's d and 0.7 for a metal's p."}, "notes": ["Our DFT code projects the states on free atoms' orbitals, made orthogonal by Löwdin's method, and our own script averages over energy, so counts and shares are approximate.", "A shell's centre is the mean energy of the middle 80% of its filled states, over all its element's atoms, and its marks are the means around their 10% and 90% points. Its count includes its share of the bonds, so a formally empty shell has one too.", "Energies are from the valence-band top, and states are counted down to −17 eV. A shell may have gaps between its marks, so its centre is a mean and needn't be a level. Weight in a distant band can pull a mark far out, and the centre too.", "The shares of the highest filled and the lowest empty state are means over any states that are degenerate with them. Those within 0.3 eV can differ, since a flatter band nearby can outweigh that state.", "The rest of the states lies in shells that aren't named, such as most elements' outer s, or in no orbital, as between the atoms. Most metals' empty p shells aren't projected on, so their neighbours' counts and shares take in part of that weight.", "These states are calculated without spin–orbit coupling, which would split Rb 4p.", "The remaining notes are on the crystal's structure and ground state.", "The gap of a halide in r²SCAN+rVV10 is typically 25 to 35% too narrow, by our tests."], "structure": {"cell": {"a": 6.46, "c": 7.24}, "sites": [["Rb", "1a", 0, 0, 0], ["Mg", "1d", "1/3", "2/3", 0.5], ["As", "1f", "2/3", "1/3", 0.5], ["Cl", "6l", 0.0008, 0.369, 0.6978]], "relaxed_in": "r²SCAN+rVV10", "starting_structure": "a calculated one from the Alexandria database"}, "values": {"filled_shells": {"Rb 4p": {"electrons_per_atom": 6.0, "centre_eV": -9.0, "lower_mark_eV": -9.1, "upper_mark_eV": -8.9}, "As 4s": {"electrons_per_atom": 2.0, "centre_eV": -8.83, "lower_mark_eV": -14.8, "upper_mark_eV": 0.0}, "As 4p": {"electrons_per_atom": 2.2, "centre_eV": null, "lower_mark_eV": null, "upper_mark_eV": -3.5}, "Cl 3p": {"electrons_per_atom": 5.5, "centre_eV": -1.98, "lower_mark_eV": -4.0, "upper_mark_eV": -0.9}}, "shares_within_0.3_eV_of_the_valence_band_top_percent": {"Cl 3p": 80, "As 4s": 19, "the rest": 1}, "shares_within_0.3_eV_of_the_conduction_band_bottom_percent": {"As 4p": 58, "Cl 3p": 29, "the rest": 12}, "shares_of_the_highest_filled_state_percent": {"Cl 3p": 80, "As 4s": 19, "the rest": 1}, "shares_of_the_lowest_empty_state_percent": {"As 4p": 58, "Cl 3p": 28, "the rest": 13}}, "ground_state": {"method": "r²SCAN+rVV10", "program": "our DFT code", "energy_above_hull_meV_per_atom": 60, "magnetic_order": "none"}, "notes_on_the_results": {"notes": ["Part of As 4p lies far down, among the s bands, which pull its lower mark down to −14.4 eV, and can pull its centre too, which comes out at −5.17 eV, so neither is given as a value.", "The highest energy at which Rb 4p holds most of the states is −8.85 eV, and the next band begins 4.55 eV above that."]}, "run_times": {"this_property": ["Our DFT code, r²SCAN+rVV10 single point with density of states (9 atoms, 100 k-points, 800-point k-mesh for the density of states): 18 s on 16 vCPUs (Intel Xeon)."]}}